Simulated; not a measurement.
{"formula": "FeRhF6", "space_group": "P-31c", "property": "refractive index and optical absorption", "method": {"name": "r²SCAN+U by independent particles, moved to HSE06's gap, without excitons, local fields, phonons or spin–orbit coupling", "program": "dft", "known_error": "We have no test on magnets, and in our tests on 54 other crystals with direct gaps over 1.2 eV, it missed the refractive index measured below the gap by 3% on average."}, "notes": ["In a magnet one shift for all transitions is crude, and those within an ion's own shell, which colour many such crystals, are missing.", "The onsets share the error of HSE06's gap. In our tests on 44 magnetic insulators of 3d metals, HSE06 missed the measured gap, mostly an edge of absorption, by 0.7 eV on average, and was usually too wide.", "Coordinates of k are in the reciprocal axes of the conventional cell.", "The remaining notes are on the crystal's structure and ground state.", "In our tests on five chlorides and bromides, the gap in r²SCAN with a U was up to 1.5 eV too narrow. We have tested no fluoride, whose gap may be several eV too narrow.", "r²SCAN+U can choose the wrong magnetic order, or give one to a crystal that really has none."], "structure": {"cell": {"a": 4.902, "c": 9.137}, "sites": [["Fe", "2c", "1/3", "2/3", 0.25], ["Rh", "2b", 0, 0, 0], ["F", "12i", 0.0196, 0.3378, 0.1257]], "relaxed_in": "r²SCAN+U (U = 2.5 eV on Fe)", "starting_structure": "a calculated one from the Alexandria database"}, "values": {"refractive_index_at_long_wavelengths": 1.79, "electronic_permittivity": 3.19, "refractive_index_at_589_nm": 1.85, "refractive_index_at_589_nm_by_polarisation": {"across c": 1.83, "along c": 1.89}, "birefringence_at_long_wavelengths": 0.044, "birefringence_at_589_nm": 0.059, "abbe_number": 14, "onset_of_direct_absorption_at_1_per_μm_eV": 3.27, "onset_above_band_gap_eV": 0.09, "onset_of_direct_absorption_at_10_per_μm_eV": 3.47, "direct_absorption_at_589_nm_per_μm": 0, "efficiency_of_an_ideal_solar_cell_0.5_μm_thick_by_direct_absorption_percent": 2.3}, "ground_state": {"method": "r²SCAN+U", "program": "dft", "energy_above_hull_meV_per_atom": 27, "magnetic_order": "ferromagnetic"}, "notes_on_the_results": {"notes": ["Every transition is moved up by 1.60 eV, which makes the least direct gap 3.25 eV, as in HSE06. The band gap in HSE06 is 3.18 eV, and without phonons nothing is absorbed between the two.", "The transition across r²SCAN+U's least direct gap, at a point near k = (0.35, 0, 0), is forbidden or nearly so: its Kane energy 2|p|²/m is under 0.01 eV. No transition at that point up to 3.0 eV higher has a mean Kane energy of 1 eV.", "Some polarisation reaches 1 per μm at 3.25 eV, and at 3.36 eV all of them do, a spread of 0.11 eV. By axis, it is first reached at 3.36 eV across c and 3.25 eV along c.", "Up to 10 eV, the mean ε₂, smoothed by 0.1 eV, has 5 peaks, of which the lowest in energy and the most prominent are 2.8 at 3.8 eV, 4.0 at 6.8 eV, 4.0 at 8.3 eV and 2.9 at 9.3 eV.", "Sunlight (AM1.5G) offers 1.1 mA/cm² above the band gap of 3.18 eV, of which a film 500 nm thick on a mirror, with no reflection at its front, absorbs 0.9 by direct transitions. With only the radiative loss of a perfect absorber with that gap, a film's efficiency would be 2.3%.", "The remaining notes are on the crystal's structure and ground state.", "Another structure of this formula, one built by analogy with a form of NiRhF₆, in space group R-3, lies 5 meV per atom below the crystal."]}, "run_times": {"this_property": ["HSE06 single point with band energies (16 atoms, 48 k-points, bands at 5 k-points, spin-polarised): 50 s on 16 vCPUs (AMD EPYC).", "r²SCAN+U single point with independent-particle optics (16 atoms, 256 k-points, 144 bands, k·p interpolation between the k-points, spin-polarised): 48 s on 16 vCPUs (AMD EPYC).", "r²SCAN+U single point with independent-particle optics (16 atoms, 256 k-points, 1 k-point for the optics, 43 empty bands, spin-polarised): 19 s on 16 vCPUs (AMD EPYC).", "Together these used 31 vCPU-minutes."]}}